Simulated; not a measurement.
{"formula": "SrSiO3", "space_group": "C2/c", "property": "Raman spectrum", "method": {"name": "harmonic modes at Γ, from force constants, Born charges and Raman tensors by perturbation theory in r²SCAN, with Placzek's formula for a powder's areas at 532 nm and 300 K, off resonance", "program": "The DFT code, with our own scripts for the modes, their symmetries and their areas", "known_error": "In our tests on 40 insulators, half of 110 measured Raman lines were met within 1.4%, and nine in ten within 7%; the line of largest area was the one that is measured strongest in 8 of 10 crystals (whose spectra we took from memory), and no efficiency was set against a measured one."}, "notes": ["Strongest means of largest area. Widths aren't calculated, and a narrow line may stand taller.", "Only a few kinds of bond are examined in naming a mode's motion, so it may also stretch others.", "The remaining notes are on the crystal's structure and ground state.", "The gap in r²SCAN is typically 20 to 30% too narrow, by our tests."], "caution": "Some of these results are doubtful; see the notes after them.", "structure": {"cell": {"a": 12.346, "b": 7.152, "c": 10.892, "beta": 111.61}, "sites": [["Sr", "4c", 0.25, 0.25, 0], ["Sr", "8f", 0.0869, 0.2404, 0.4991], ["Si", "4e", 0, 0.8316, 0.25], ["Si", "8f", 0.1239, 0.4579, 0.2463], ["O", "4e", 0, 0.3686, 0.25], ["O", "8f", 0.0472, 0.0654, 0.8892], ["O", "8f", 0.1067, 0.3105, 0.7482], ["O", "8f", 0.127, 0.4079, 0.105], ["O", "8f", 0.2224, 0.4059, 0.3846]], "relaxed_in": "r²SCAN", "starting_structure": "a measured one from the Crystallography Open Database"}, "values": {"lines_allowed_by_symmetry": 42, "strongest_line_cm-1": 975, "strongest_line_percent_of_area": 28, "strongest_line_efficiency_1e-9_per_cm_per_sr": 29, "total_efficiency_1e-9_per_cm_per_sr": 100, "lines": [{"frequency_cm-1": 120, "symmetry": "Bg", "area_percent_of_strongest": 3, "kinetic_energy_and_motion": "Sr 60%, O 31%"}, {"frequency_cm-1": 126, "symmetry": "Ag", "area_percent_of_strongest": 11, "kinetic_energy_and_motion": "Sr 58%, O 24%, Si 18%"}, {"frequency_cm-1": 129, "symmetry": "Bg", "area_percent_of_strongest": "<1", "kinetic_energy_and_motion": "Sr 64%, O 26%"}, {"frequency_cm-1": 130, "symmetry": "Ag", "area_percent_of_strongest": 2, "kinetic_energy_and_motion": "Sr 92%"}, {"frequency_cm-1": 132, "symmetry": "Bg", "area_percent_of_strongest": 7, "kinetic_energy_and_motion": "O 52%, Sr 26%, Si 22%"}, {"frequency_cm-1": 137, "symmetry": "Bg", "area_percent_of_strongest": 7, "kinetic_energy_and_motion": "Sr 63%, O 24%"}, {"frequency_cm-1": 140, "symmetry": "Ag", "area_percent_of_strongest": 3, "kinetic_energy_and_motion": "Sr 80%"}, {"frequency_cm-1": 166, "symmetry": "Ag", "area_percent_of_strongest": 5, "kinetic_energy_and_motion": "Sr 50%, O 33%, Si 16%"}, {"frequency_cm-1": 170, "symmetry": "Bg", "area_percent_of_strongest": 3, "kinetic_energy_and_motion": "O 69%, Sr 28%; bends Si₃O₉ groups"}, {"frequency_cm-1": 172, "symmetry": "Bg", "area_percent_of_strongest": 6, "kinetic_energy_and_motion": "Sr 46%, O 41%"}, {"frequency_cm-1": 177, "symmetry": "Ag", "area_percent_of_strongest": 2, "kinetic_energy_and_motion": "O 77%, Si 16%; turns Si₃O₉ groups"}, {"frequency_cm-1": 184, "symmetry": "Ag", "area_percent_of_strongest": 3, "kinetic_energy_and_motion": "O 95%; bends Si₃O₉ groups"}, {"frequency_cm-1": 187, "symmetry": "Bg", "area_percent_of_strongest": "<1", "kinetic_energy_and_motion": "O 73%, Si 19%; turns Si₃O₉ groups"}, {"frequency_cm-1": 200, "symmetry": "Bg", "area_percent_of_strongest": "<1", "kinetic_energy_and_motion": "O 80%, Si 19%"}, {"frequency_cm-1": 215, "symmetry": "Bg", "area_percent_of_strongest": "<1", "kinetic_energy_and_motion": "O 79%, Si 20%"}, {"frequency_cm-1": 285, "symmetry": "Ag", "area_percent_of_strongest": 11, "kinetic_energy_and_motion": "O 78%, Si 20%; bends Si₃O₉ groups"}, {"frequency_cm-1": 294, "symmetry": "Bg", "area_percent_of_strongest": 7, "kinetic_energy_and_motion": "O 75%, Si 23%; bends Si₃O₉ groups"}, {"frequency_cm-1": 300, "symmetry": "Ag", "area_percent_of_strongest": 2, "kinetic_energy_and_motion": "O 94%; bends Si₃O₉ groups"}, {"frequency_cm-1": 324, "symmetry": "Ag", "area_percent_of_strongest": 2, "kinetic_energy_and_motion": "O 96%; bends Si₃O₉ groups"}, {"frequency_cm-1": 327, "symmetry": "Ag", "area_percent_of_strongest": 9, "kinetic_energy_and_motion": "O 92%; bends Si₃O₉ groups"}, {"frequency_cm-1": 338, "symmetry": "Bg", "area_percent_of_strongest": 2, "kinetic_energy_and_motion": "O 95%; bends Si₃O₉ groups"}, {"frequency_cm-1": 361, "symmetry": "Bg", "area_percent_of_strongest": 26, "kinetic_energy_and_motion": "O 89%; bends Si₃O₉ groups"}, {"frequency_cm-1": 364, "symmetry": "Ag", "area_percent_of_strongest": 28, "kinetic_energy_and_motion": "O 87%; bends Si₃O₉ groups"}, {"frequency_cm-1": 423, "symmetry": "Bg", "area_percent_of_strongest": "<1", "kinetic_energy_and_motion": "O 71%, Si 28%; bends Si₃O₉ groups"}, {"frequency_cm-1": 424, "symmetry": "Ag", "area_percent_of_strongest": "<1", "kinetic_energy_and_motion": "O 71%, Si 29%; bends Si₃O₉ groups"}, {"frequency_cm-1": 463, "symmetry": "Bg", "area_percent_of_strongest": "<1", "kinetic_energy_and_motion": "Si 53%, O 47%; bends Si₃O₉ groups"}, {"frequency_cm-1": 484, "symmetry": "Bg", "area_percent_of_strongest": 4, "kinetic_energy_and_motion": "O 76%, Si 23%; bends Si₃O₉ groups"}, {"frequency_cm-1": 493, "symmetry": "Ag", "area_percent_of_strongest": 3, "kinetic_energy_and_motion": "O 78%, Si 22%; bends Si₃O₉ groups"}, {"frequency_cm-1": 545, "symmetry": "Ag", "area_percent_of_strongest": 5, "kinetic_energy_and_motion": "O 80%, Si 19%; bends Si₃O₉ groups"}, {"frequency_cm-1": 554, "symmetry": "Bg", "area_percent_of_strongest": "<1", "kinetic_energy_and_motion": "O 88%; bends Si₃O₉ groups"}, {"frequency_cm-1": 566, "symmetry": "Ag", "area_percent_of_strongest": 79, "kinetic_energy_and_motion": "O 57%, Si 43%; stretches Si–O symmetrically"}, {"frequency_cm-1": 698, "symmetry": "Ag", "area_percent_of_strongest": "<1", "kinetic_energy_and_motion": "Si 63%, O 36%; stretches Si–O"}, {"frequency_cm-1": 703, "symmetry": "Bg", "area_percent_of_strongest": "<1", "kinetic_energy_and_motion": "Si 62%, O 38%; stretches Si–O"}, {"frequency_cm-1": 903, "symmetry": "Bg", "area_percent_of_strongest": "<1", "kinetic_energy_and_motion": "O 83%, Si 17%; stretches Si–O antisymmetrically"}, {"frequency_cm-1": 919, "symmetry": "Bg", "area_percent_of_strongest": 3, "kinetic_energy_and_motion": "O 70%, Si 30%; stretches Si–O"}, {"frequency_cm-1": 921, "symmetry": "Ag", "area_percent_of_strongest": 6, "kinetic_energy_and_motion": "O 70%, Si 30%; stretches Si–O"}, {"frequency_cm-1": 968, "symmetry": "Bg", "area_percent_of_strongest": "<1", "kinetic_energy_and_motion": "O 89%; stretches Si–O"}, {"frequency_cm-1": 971, "symmetry": "Ag", "area_percent_of_strongest": "<1", "kinetic_energy_and_motion": "O 89%; stretches Si–O"}, {"frequency_cm-1": 975, "symmetry": "Ag", "area_percent_of_strongest": 100, "kinetic_energy_and_motion": "O 71%, Si 29%; stretches Si–O symmetrically"}, {"frequency_cm-1": 1058, "symmetry": "Ag", "area_percent_of_strongest": 9, "kinetic_energy_and_motion": "O 53%, Si 47%; stretches Si–O antisymmetrically"}, {"frequency_cm-1": 1062, "symmetry": "Bg", "area_percent_of_strongest": 9, "kinetic_energy_and_motion": "O 52%, Si 48%; stretches Si–O antisymmetrically"}, {"frequency_cm-1": 1148, "symmetry": "Bg", "area_percent_of_strongest": "<1", "kinetic_energy_and_motion": "O 52%, Si 48%; stretches Si–O antisymmetrically"}], "optical_modes_by_where_symmetry_allows_them": {"Raman": "20Ag + 22Bg", "infrared": "22Au + 23Bu"}, "mean_electronic_permittivity": 2.64}, "ground_state": {"method": "r²SCAN", "program": "dft", "energy_above_hull_meV_per_atom": 0, "magnetic_order": "none"}, "notes_on_the_results": {"notes": ["The line at 566 cm⁻¹ is 79% as strong as the strongest, so the calculation's error could make them change places.", "In the vibration at 975 cm⁻¹, with the largest move of an atom taken as 0.1 Å, the first-order changes of length include −0.04 to +0.13 Å for Si–O (1.59 to 1.67 Å long, and changing most at 1.59) and −0.09 to 0.00 Å for Sr–O (2.45 to 2.74 Å long, and changing most at 2.45).", "A separate calculation of its harmonic spectrum, by frozen waves, found no imaginary mode at its own wavevectors."]}, "run_times": {"this_property": ["r²SCAN DFPT Γ-point phonons, permittivity and Born charges with their ground state (30 atoms, 24 k-points, further k-points of its own for the field's response): 66 s on 16 vCPUs (AMD EPYC).", "r²SCAN DFPT Raman tensors and χ⁽²⁾ with their ground state (30 atoms, 18 k-points, further k-points of its own for the field's response): 60 s on 16 vCPUs (AMD EPYC).", "Together these used 34 vCPU-minutes."]}}